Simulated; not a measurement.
{"formula": "C10H8CdN6Se2", "space_group": "P2_1/c", "property": "effective masses", "method": {"name": "r²SCAN+rVV10 without spin–orbit coupling or phonons, as the bare bands' conductivity masses, averaged over each edge's carriers at 300 K", "program": "The DFT code and BoltzTraP2 26.3.1"}, "notes": ["A carrier's mass is the harmonic mean over directions.", "The distance to the next band is the least at one k-point, among the states within 0.1 eV of the edge.", "Coordinates of k are in the reciprocal axes of the conventional cell.", "The remaining notes are on the crystal's structure and ground state.", "The gap in r²SCAN+rVV10 is typically 20 to 30% too narrow, by our tests."], "caution": "Some of these results are doubtful; see the notes after them.", "structure": {"cell": {"a": 8.276, "b": 5.965, "c": 13.565, "beta": 92.72}, "sites": [["Cd", "2a", 0, 0, 0], ["C", "4e", 0.0964, 0.0122, 0.6134], ["C", "4e", 0.3016, 0.718, 0.9142], ["C", "4e", 0.3472, 0.0948, 0.9098], ["C", "4e", 0.4678, 0.1642, 0.1524], ["C", "4e", 0.4915, 0.0574, 0.8655], ["N", "4e", 0.1118, 0.1818, 0.5714], ["N", "4e", 0.2514, 0.5751, 0.4341], ["N", "4e", 0.4383, 0.6644, 0.8726], ["H", "4e", 0.2218, 0.583, 0.9344], ["H", "4e", 0.3063, 0.2619, 0.9271], ["H", "4e", 0.3563, 0.2056, 0.1872], ["H", "4e", 0.4306, 0.6947, 0.6536], ["Se", "4e", 0.0714, 0.7544, 0.6779]], "relaxed_in": "r²SCAN+rVV10", "starting_structure": "a measured one from the Crystallography Open Database"}, "values": {"electron_mass_mₑ": 5.9, "electron_masses_by_direction_mₑ": {"along b": 2.1, "at 19° from the normal to the ab plane": 36, "at 19° from a": 50}, "electron_density_of_states_mass_mₑ": 8.0, "effective_density_of_conduction_states_at_300_K_per_cm3": 5.6e+20, "conduction_bottom_at": "zone-boundary point k = (0.5, 0, 0)", "distance_to_the_next_conduction_band_eV": 0.0, "hole_mass_mₑ": 2.6, "hole_masses_by_direction_mₑ": {"at 3° from c": 1.9, "along b": 2.1, "at 3° from the normal to the bc plane": 6.9}, "hole_density_of_states_mass_mₑ": 2.4, "effective_density_of_valence_states_at_300_K_per_cm3": 9.5e+19, "valence_top_at": "Γ", "distance_to_the_next_valence_band_eV": 0.04}, "ground_state": {"method": "r²SCAN+rVV10", "program": "dft", "energy_above_hull_meV_per_atom": 276, "magnetic_order": "none"}, "notes_on_the_results": {"notes": ["The remaining notes are on the crystal's structure and ground state.", "Its volume ends 6% smaller than in the measured structure from which it began. The calculation leaves out thermal and zero-point expansion."], "on_the_method": {"known_error": "We have no test on bands as narrow as its electrons', whose masses depend strongly on the functional, and whose real carriers often hop as small polarons, while in our tests the holes' masses of nine semiconductors were 13% off HSE06's."}}, "run_times": {"this_property": ["r²SCAN+rVV10 single point with band energies, 5 runs (54 atoms, 18 k-points): from 18 s (bands at 28 k-points) to 95 s (bands at 320 k-points) on 16 vCPUs (AMD EPYC), summing to 4.4 min.", "BoltzTraP2, band interpolation and Boltzmann transport (54 atoms, 12 bands, 308 irreducible k-points): 5 s on 4 vCPUs (AMD EPYC).", "Together these used 71 vCPU-minutes."]}}